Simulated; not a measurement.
{"formula": "Ag9In2Bi", "space_group": "P4/mmm", "property": "electric field gradients and quadrupole couplings", "method": {"name": "r²SCAN", "program": "dft", "known_error": "In our tests on 74 crystals, 83 quadrupole couplings of various elements lay typically 10% from the measured ones, and within 25% four times in five, though small ones can be far off."}, "notes": ["The gradients are for atoms at rest. Vzz is the tensor's principal value of largest size. A coupling is the size of eQVzz/h, for the isotope's tabulated quadrupole moment Q (Stone, IAEA, INDC(NDS)-0833, 2021, and for Bi arXiv:2503.19488). A site's number counts its element's sites in the structure's order. The gradients are calculated with harder PAW data than usual, which can change the gradients at elements other than Bi by about a tenth.", "Spin–orbit coupling is left out, which can move the gradients at and beside In and Bi. In our tests it moved some heavy elements' by next to nothing, and Bi's in Bi₂Se₃ by over half."], "caution": "Some of these results are doubtful; see the notes after them.", "structure": {"cell": {"a": 4.214, "c": 12.87}, "sites": [["Ag", "1a", 0, 0, 0], ["Ag", "2e", 0, 0.5, 0.5], ["Ag", "2g", 0, 0, 0.3389], ["Ag", "4i", 0, 0.5, 0.1777], ["In", "2h", 0.5, 0.5, 0.337], ["Bi", "1c", 0.5, 0.5, 0]], "relaxed_in": "r²SCAN", "starting_structure": "a calculated one from the Alexandria database"}, "values": {"sites": {"Ag1": {"Vzz_1e21_V_per_m2": null}, "Ag2": {"Vzz_1e21_V_per_m2": -2.92, "asymmetry": 0.07}, "Ag3": {"Vzz_1e21_V_per_m2": -3.69, "asymmetry": 0.0}, "Ag4": {"Vzz_1e21_V_per_m2": -2.27, "asymmetry": 0.26}, "In": {"Vzz_1e21_V_per_m2": -1.8, "asymmetry": 0.0, "isotope": "115In", "quadrupole_coupling_size_MHz": 33.6, "highest_NQR_line_MHz": 5.59}, "Bi": {"Vzz_1e21_V_per_m2": 14.2, "asymmetry": 0.0, "Vzz_axis": "along c", "isotope": "209Bi", "quadrupole_coupling_size_MHz": 145, "highest_NQR_line_MHz": 24.2}}}, "ground_state": {"method": "r²SCAN", "program": "dft", "energy_above_hull_meV_per_atom": 43, "magnetic_order": "none"}, "notes_on_the_results": {"notes": ["In 10²¹ V/m², Vzz comes out as +0.21 (asymmetry 0.00) at Ag1. That isn't given as a value, since it changes much with the k-points.", "At Bi, a coarser mesh of k-points changes the gradient by 20%.", "By Löwdin's projections, Bi's p orbital along the axis of Vzz holds 1.23 electrons, and the two across it 1.27 each on average. These counts move charge from anions to cations, so they compare only between sites with like neighbours, and to about 0.03 electron. In our tests an imbalance of under 0.2 electron followed the gradient poorly.", "At Ag2, Ag3, Ag4 and In, a coarser mesh of k-points may change the gradient by up to a quarter, or by 0.04 × 10²¹ V/m² where it is small."]}, "run_times": {"this_property": ["r²SCAN single point with electric field gradients (12 atoms, 864 k-points, 800 eV cutoff): 25 s on 16 vCPUs (AMD EPYC).", "r²SCAN single point with electric field gradients (12 atoms, 392 k-points, 800 eV cutoff): 57 s on 4 vCPUs (AMD EPYC).", "r²SCAN single point (12 atoms, 384 k-points): 52 s on 4 vCPUs (Intel Xeon).", "Together these used 14 vCPU-minutes."]}}